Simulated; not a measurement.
{"property": "how strain changes a hop's barrier", "host": "bcc Mo", "formula": "Mo", "defect": "Ge on a site of Mo paired with a vacancy of Mo", "symbol": "Ge_Mo–v_Mo", "method": "Plane-wave PAW DFT, in a supercell of 128 sites with 4×4×4 k-points, Methfessel–Paxton smearing of 0.2 eV and the defect's own symmetry, at 0 K and without vibrations, dispersion or spin–orbit coupling. The starts are the lowest form and the highest saddle of the lowest path for long-range travel that a search with elastic bands had found in r²SCAN, without strain and with an older build. That path keeps the vacancy within 4.5 Å of the guest. PBEsol relaxed the atoms to 0.005 eV/Å without strain, and to 0.01 at each strain of the series. The saddle, to twice those forces, came from a minimum-mode search on 2×2×2 k-points that tested its curvature and order once but not its ends, and was mostly followed by relaxations across that mode and our own Newton steps along it. r²SCAN and RPBE each moved the atoms again, without strain. Each method has its own lattice and elastic constants, and its cutoff's middle is 390 eV in PBEsol, 450 eV in r²SCAN and 390 eV in RPBE. Each relaxed cell was searched for lower electronic states of that symmetry. A strained one starts from the unstrained structure and magnetic order, so another form may come lower under strain. Dipoles come from the stress less the perfect supercell's, averaged over the defect's own symmetry.", "known_error": "This kind missed its check against measurements. The main methods missed five measured migration volumes, all small and four of them in metals, by 93% of their mean size on average, and one in its sign. PBEsol came within 15% on average of ten activation volumes of diffusion in Cu, Ag, Au and Al, but those are mostly the vacancy's formation. Five interstitials' anisotropies at rest in bcc metals came within 4% on average, though four were measured only as one range. No compound or saddle's anisotropy was checked. The k-mesh suits the barrier and the migration volume, in which its error mostly cancels, but is coarse for each state's own relaxation volume and dipole. ", "definitions": "Strain and stress are positive in tension. The conventional cell's a lies along x and its b in the plane of x and y, and tensors are listed as xx, yy, zz, yz, xz and xy. The elastic dipole is minus the formation energy's slope in the strain, with the atoms' chemical potentials fixed. The relaxation volume is that energy's slope in the pressure, where 1 Å³ is 6.24 meV/GPa. It's the crystal's change of volume at a fixed number of sites. An atom's listed neighbours are only its nearest, and may leave out bonds that are over about a tenth longer. So these volumes and the series leave out the new site that a vacancy's atom may take elsewhere, which its formation volume and enthalpy would include. The barrier is the saddle's energy over the lowest form's, which needn't lie beside it, and leaves out the defect's formation. The migration dipole is the saddle's less the mean over the lowest form's orientations, and a positive migration volume means that pressure raises the barrier. Under biaxial strain the crystal is a film on the named plane with a free face, and under uniaxial stress a bar along the named direction with free sides, both by linear elasticity. Slopes are for the printed orientation under each equivalent plane or direction. The series takes at each sign the one that lowers the energy most, as if the defect could turn, and does so for the form and the saddle separately, so it gives the easiest copy of this hop, which needn't be enough for long-range travel. The barrier's slopes hold only while a strain splits the lowest form's orientations by less than kT.", "notes": [], "host_crystal": {"space_group": "Im-3m", "a_b_c_Å": {"PBEsol": [3.13, 3.13, 3.13], "r²SCAN": [3.151, 3.151, 3.151], "RPBE": [3.175, 3.175, 3.175]}, "volume_per_atom_Å3": {"PBEsol": 15.33, "r²SCAN": 15.64, "RPBE": 16.0}, "bulk_modulus_GPa": {"PBEsol": 280, "r²SCAN": 272, "RPBE": 249}, "elastic_constants_in_PBEsol_GPa": {"C11": 498, "C12": 171, "C44": 106}}, "lowest_form": {"structure_in_PBEsol": {"point_group_within_0.04_Å": "3m", "in_words": "One Ge has 10 Mo at 2.67 to 2.95 Å, and lies 0.24 Å from a site of Mo, which in the perfect crystal has 8 neighbours at a mean 2.71 Å. A site of Mo, which in the perfect crystal has 8 neighbours at a mean 2.71 Å, is empty, with 1 Ge at 2.47 Å and 7 Mo at 2.67 to 2.69 Å from its middle.", "nearest_atoms_Å": ["Ge -0.71 -0.71 0.71", "Mo 2.23 -0.84 0.84", "Mo -2.43 0.74 -0.74", "Mo -0.84 2.23 0.84", "Mo 0.74 0.74 2.43", "Mo 0.74 -2.43 -0.74", "Mo -0.84 -0.84 -2.23", "Mo 2.26 2.26 -2.26", "Mo 2.27 -0.84 -2.27", "Mo 2.27 2.27 0.84", "Mo -0.84 2.27 -2.27", "Mo -2.42 -2.42 -0.71", "Mo 0.71 -2.42 2.42", "Mo -2.42 0.71 2.42", "Mo -2.41 -2.41 2.41"]}, "Bader_charges_and_volumes_in_PBEsol": "Ge -0.39 e and 16.8 Å³", "elastic_dipole_eV": {"PBEsol": [-12.8, -12.8, -12.8, 0.4, 0.4, -0.4], "r²SCAN": [-12.2, -12.2, -12.2, 0.4, 0.4, -0.4], "RPBE": [-10.8, -10.8, -10.8, 0.4, 0.4, -0.4]}, "relaxation_volume_Å3": {"PBEsol": -7.3, "r²SCAN": -7.1, "RPBE": -6.9}}, "saddle": {"structure_in_PBEsol": {"point_group_within_0.04_Å": "m", "in_words": "One Ge has 8 Mo at 2.66 to 2.76 Å, and lies on a site of Mo, which in the perfect crystal has 8 neighbours at a mean 2.71 Å. A site of Mo, which in the perfect crystal has 8 neighbours at a mean 2.71 Å, is empty, with 1 Mo at 1.60 Å, 6 Mo at 2.62 to 2.74 Å and 1 Ge at 2.70 Å from its middle. The host's other largest moves are Mo by 1.12 Å.", "nearest_atoms_Å": ["Ge -0.79 -0.77 0.77", "Mo 1.71 -0.15 0.15", "Mo -0.72 2.26 0.77", "Mo -0.72 -0.77 -2.26", "Mo 2.34 2.29 -2.29", "Mo -2.34 0.79 -0.79", "Mo -0.76 2.33 -2.33", "Mo -2.35 -2.37 -0.78", "Mo -2.35 0.78 2.37", "Mo 0.80 -2.33 2.33", "Mo -2.35 -2.37 2.37", "Mo 2.38 -0.80 -2.36", "Mo 2.38 2.36 0.80", "Mo 0.77 0.79 2.42", "Mo 0.77 -2.42 -0.79"]}, "Bader_charges_and_volumes_in_PBEsol": "Ge -0.45 e and 15.7 Å³", "elastic_dipole_eV": {"PBEsol": [-11.6, -14.0, -14.0, 2.0, -2.1, 2.1], "r²SCAN": [-10.4, -12.9, -12.9, 2.0, -2.0, 2.0], "RPBE": [-9.3, -11.4, -11.4, 1.8, -1.9, 1.9]}, "relaxation_volume_Å3": {"PBEsol": -7.6, "r²SCAN": -7.1, "RPBE": -6.9}}, "hop": {"largest_moves_between_its_ends": "Mo by (-1.5, 1.6, -1.6) Å", "barrier_eV": {"PBEsol": 1.45, "r²SCAN": 1.59, "RPBE": 1.41}, "migration_dipole_eV": {"PBEsol": [1.2, -1.2, -1.2, 2.0, -2.1, 2.1], "r²SCAN": [1.7, -0.8, -0.8, 2.0, -2.0, 2.0], "RPBE": [1.5, -0.6, -0.6, 1.8, -1.9, 1.9]}, "migration_volume_Å3": {"PBEsol": -0.3, "r²SCAN": 0.0, "RPBE": 0.1}, "slopes_of_the_barrier": {"meV_per_%_of_biaxial_strain": {"(1 1 0), (1 0 -1)": {"PBEsol": 53, "r²SCAN": 45, "RPBE": 41}, "(1 -1 0), (1 0 1)": {"PBEsol": -28, "r²SCAN": -30, "RPBE": -30}, "(0 1 -1)": {"PBEsol": -48, "r²SCAN": -54, "RPBE": -48}, "(0 1 1)": {"PBEsol": 27, "r²SCAN": 21, "RPBE": 20}}, "meV_per_%_of_strain_under_uniaxial_stress": {"[1 0 0]": {"PBEsol": -18, "r²SCAN": -21, "RPBE": -18}, "[0 1 0], [0 0 1]": {"PBEsol": 12, "r²SCAN": 10, "RPBE": 8}}}, "classical_rates_with_an_assumed_prefactor_of_1e13_per_s": {"at_400_°C": {"log10_of_hops_per_s": {"PBEsol": 2.1, "r²SCAN": 1.1, "RPBE": 2.5}, "factor_at_1_GPa_of_pressure": {"PBEsol": 1.0, "r²SCAN": 1.0, "RPBE": 0.99}, "range_of_the_methods_in_decades": 1.4}}}, "agreement_of_the_methods": "Each of the defect's volumes and slopes has 3 methods. Of the 8 that aren't close to zero, they agree on every sign, and their range is a median 13% of the largest size.", "series_in_PBEsol": {"hydrostatic_pressure": {"volume_change_%": [-1.5, 0.0, 1.5], "pressure_GPa": [4.34, 0.0, -4.06], "lowest_form": {"mean_distance_from_Ge_to_its_10_nearest_Mo_Å": [2.804, 2.821, 2.839], "mean_distance_from_an_empty_site_of_Mo_to_its_neighbours_Å": [2.637, 2.655, 2.672]}, "saddle": {"mean_distance_from_Ge_to_its_8_nearest_Mo_Å": [2.707, 2.723, 2.739], "mean_distance_from_an_empty_site_of_Mo_to_its_neighbours_Å": [2.53, 2.546, 2.562]}, "barrier_eV": [1.446, 1.455, 1.46]}, "biaxial_strain_on_(1 1 0)_unless_another_is_named": {"strain_%": [-2.0, -1.0, 0.0, 1.0, 2.0], "stress_GPa": [-10.17, -4.84, 0.0, 4.36, 8.28], "volume_change_per_unit_strain": 1.09, "lowest_form": {"plane": ["(1 -1 0)", "(1 -1 0)", null, "(1 1 0)", "(1 1 0)"], "mean_distance_from_Ge_to_its_10_nearest_Mo_Å": [2.799, 2.81, 2.821, 2.836, 2.85], "mean_distance_from_an_empty_site_of_Mo_to_its_neighbours_Å": [2.627, 2.641, 2.655, 2.666, 2.678]}, "saddle": {"plane": ["(1 1 0)", "(1 1 0)", null, "(0 1 -1)", "(0 1 -1)"], "mean_distance_from_Ge_to_its_8_nearest_Mo_Å": [2.699, 2.711, 2.723, 2.738, 2.752], "mean_distance_from_an_empty_site_of_Mo_to_its_neighbours_Å": [2.521, 2.534, 2.546, 2.558, 2.568]}, "barrier_eV": [1.335, 1.401, 1.455, 1.402, 1.337]}, "uniaxial_stress_along_[1 0 0]_unless_another_is_named": {"strain_%": [-1.0, 0.0, 1.0], "stress_GPa": [-4.2, 0.0, 4.0], "volume_change_per_unit_strain": 0.49, "lowest_form": {"mean_distance_from_Ge_to_its_10_nearest_Mo_Å": [2.816, 2.821, 2.827], "mean_distance_from_an_empty_site_of_Mo_to_its_neighbours_Å": [2.649, 2.655, 2.66]}, "saddle": {"direction": ["[0 1 0]", null, "[1 0 0]"], "mean_distance_from_Ge_to_its_8_nearest_Mo_Å": [2.719, 2.723, 2.73], "mean_distance_from_an_empty_site_of_Mo_to_its_neighbours_Å": [2.54, 2.546, 2.55]}, "barrier_eV": [1.433, 1.455, 1.43]}}, "run_times": ["PBEsol relaxation and search for lower states of the perfect supercell, in the DFT code (128 atoms): 115 s on 32 vCPUs (AMD EPYC).", "PBEsol relaxation and search for lower states, in the DFT code (127 atoms): 700 s on 32 vCPUs (AMD EPYC).", "PBEsol relaxations and searches for lower states under strain of the perfect supercell, in the DFT code, 6 runs (128 atoms): 146 to 1,247 s each on 32 vCPUs (AMD EPYC).", "PBEsol relaxations and searches for lower states under strain, in the DFT code, 3 runs (127 atoms): 872 to 2,574 s each on 32 vCPUs (AMD EPYC).", "PBEsol saddle search, in the DFT code (127 atoms): 735 s on 32 vCPUs (AMD EPYC).", "PBEsol saddle search and search for lower states, in the DFT code (127 atoms): 1,095 s on 32 vCPUs (AMD EPYC).", "PBEsol saddle searches and searches for lower states under strain, in the DFT code, 3 runs (127 atoms): 1,896 to 7,592 s each on 32 vCPUs (AMD EPYC, Intel Xeon).", "PBEsol saddle searches and searches for lower states under strain, in the DFT code, in which at least one calculation stopped for want of memory, 2 runs (127 atoms): 416 to 509 s each on 32 vCPUs (AMD EPYC).", "r²SCAN relaxation and search for lower states of the perfect supercell, in the DFT code (128 atoms): 70 s on 32 vCPUs (AMD EPYC).", "r²SCAN relaxation and search for lower states, in the DFT code (127 atoms): 881 s on 32 vCPUs (AMD EPYC).", "r²SCAN saddle search and search for lower states, in the DFT code (127 atoms): 1,544 s on 32 vCPUs (AMD EPYC).", "RPBE relaxation and search for lower states of the perfect supercell, in the DFT code (128 atoms): 49 s on 32 vCPUs (AMD EPYC).", "RPBE relaxation and search for lower states, in the DFT code (127 atoms): 460 s on 32 vCPUs (AMD EPYC).", "RPBE saddle search and search for lower states, in the DFT code (127 atoms): 891 s on 32 vCPUs (AMD EPYC)."]}